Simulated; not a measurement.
{"formula": "Cu10Fe2Sb4S13", "space_group": "I-42m", "property": "magnetic ground state among collinear orders", "method": {"name": "r²SCAN", "program": "dft", "known_error": "On insulators without a U in our tests, it told rightly whether a magnet has a net moment or is an antiferromagnet in 124 of 135, missed measured ordered moments by 0.4 μB on average, and gave an order to 9 of 22 that really have none. Its competing phases and elements may have used any of our builds. Put on one zero, their energies agreed within 0.13 meV per atom in nine of ten, but about one magnetic run in fifty ended in another state."}, "notes": ["The moments are spins alone, and a site's is that within a sphere whose radius is about 0.4 of its atom's shortest bond.", "A label such as S2 counts that element's sites, in the structure's order.", "The values with spin–orbit coupling rest on a further run, with no atom moved and the spins started along c. All the others leave it out."], "caution": "Some of these results are doubtful; see the notes after them.", "values": {"magnetic_order": "antiferromagnetic", "kind_of_order_is_decided_in_this_method": true, "net_moment_μB_per_formula_unit": 0.0, "site_moments_μB": {"Fe": [3.13, -3.13], "S2": [0.04, -0.04]}, "with_spin_orbit": {"sizes_of_spin_moments_μB": {"Fe": 3.12}}, "without_it_on_the_same_k_points": {"sizes_of_spin_moments_μB": {"Fe": 3.13}}, "list_of_orders": [{"order": "the ground state's order (spins opposed in all of the Fe–Fe pairs at 4.70 Å, all at 5.64 Å and none at 7.33 Å)", "energy_meV_per_magnetic_atom": -25}, {"order": "parallel spins", "energy_meV_per_magnetic_atom": 0}, {"order": "spins opposed in all of the Fe–Fe pairs at 4.70 Å, all at 5.64 Å and half at 7.33 Å", "energy_meV_per_magnetic_atom": 3.5}, {"order": "spins opposed in all of the Fe–Fe pairs at 4.70 Å, none at 5.64 Å and half at 7.33 Å", "energy_meV_per_magnetic_atom": 8.6}]}, "structure": {"cell": {"a": 10.362, "c": 10.294}, "sites": [["Cu", "4d", 0, 0.5, 0.25], ["Cu", "8f", 0.2225, 0, 0], ["Cu", "8g", 0.252, 0, 0.5], ["Fe", "4e", 0, 0, 0.2263], ["Sb", "8i", 0.2277, 0.2277, 0.2326], ["S", "2a", 0, 0, 0], ["S", "8i", 0.1164, 0.1164, 0.6323], ["S", "16j", 0.1156, 0.3644, 0.8839]], "relaxed_in": "r²SCAN", "starting_structure": "a calculated one from the Materials Project"}, "ground_state": {"method": "r²SCAN", "program": "dft", "energy_above_hull_meV_per_atom": 71}, "notes_on_the_results": {"notes": ["By their coarse meshes of k-points, the list's energies can be several meV off.", "Spins are opposed in all of the Fe–Fe pairs at 4.66 Å and in all at 5.64 Å. The spins form alternating (001) layers, 5.1 Å apart. The pairs that S bridges at over 140° are Fe–S–Fe at 4.66 Å (180°), all opposed.", "This is the lowest state found from nine collinear starts. The list's distances and energies, per Fe, are from rougher runs with fewer k-points, on the structure relaxed from parallel spins. With the two compared states relaxed and with the full k-points, this state lies 26 meV per Fe below parallel spins. The list leaves out further states, from +17.1 up. In the list, the state at 0 is a metal.", "Without a U, the gap in r²SCAN of a compound with moments on an open d shell can be several times too narrow."]}}